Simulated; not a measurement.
{"formula": "Mg2Rh3P", "space_group": "R-3m", "property": "plasma frequency and Fermi velocity", "method": {"name": "r²SCAN", "program": "The DFT code and BoltzTraP2 26.3.1", "known_error": "In our tests on 28 metals, its plasma frequencies missed the measured ones by 13% in the median and were mostly too high, most of all in the magnets Fe and FeSn, at 1.7 and 2.6 times the measured."}, "notes": ["BoltzTraP2 interpolated the bands from 1638 irreducible k-points. The sums over the Fermi surface are at 300 K, without spin–orbit coupling. The plasma frequency is Drude's, unscreened. All electrons are taken to have one mean free path λ, which isn't calculated. Correlations that make electrons heavier are left out."], "values": {"plasma_frequency_eV": 3.93, "rms_fermi_velocity_1e5_m_per_s": 4.13, "resistivity_times_mean_free_path_1e-16_ohm_m2": 14.5, "lowest_plasma_frequency_eV": 3.01, "highest_plasma_frequency_eV": 5.3, "resistivity_times_mean_free_path_along_best_axis_1e-16_ohm_m2": 8.47, "resistivity_times_mean_free_path_along_worst_axis_1e-16_ohm_m2": 22.5}, "structure": {"cell": {"a": 5.375, "c": 10.75}, "sites": [["Mg", "6c", 0, 0, 0.3736], ["Rh", "9d", 0.5, 0, 0.5], ["P", "3a", 0, 0, 0]], "relaxed_in": "r²SCAN", "starting_structure": "a calculated one from the Alexandria database"}, "ground_state": {"method": "r²SCAN", "program": "dft", "energy_above_hull_meV_per_atom": 47, "magnetic_order": "none"}, "notes_on_the_results": {"notes": ["The plasma frequency is 3.01 eV in the ab plane and 5.30 along c, with a root mean square of 3.93. On their own k-mesh, these sums have 0.52 states per eV and atom at the Fermi level.", "The resistivity times λ is 22.5 × 10⁻¹⁶ Ω m² in the ab plane and 8.47 along c, with a harmonic mean of 14.5."]}, "run_times": {"this_property": ["r²SCAN single point with band energies, 5 runs (6 atoms, 676 k-points): from 15 s (bands at 116 k-points) to 21 s (bands at 320 k-points) on 4 vCPUs (AMD EPYC), summing to 94 s.", "r²SCAN single point with band energies, 2 runs (6 atoms, 676 k-points): 11 s (bands at 670 k-points) and 13 s (bands at 1,638 k-points) on 16 vCPUs (AMD EPYC).", "BoltzTraP2, band interpolation and Boltzmann transport, 4 runs (6 atoms, 3 bands): from 5 s (116 irreducible k-points) to 21 s (1,638 irreducible k-points) on 4 vCPUs (AMD EPYC), summing to 37 s.", "Together these used 15 vCPU-minutes."]}}